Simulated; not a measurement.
{"formula": "BaSrCa2In2", "space_group": "P-3m1", "property": "orbital make-up of the electronic states", "method": {"name": "r²SCAN, with Löwdin's projections of the states", "program": "our DFT code", "known_error": "In our tests on 61 crystals, our DFT code and VASP agreed within 0.05 eV on a centre and 1 point on a share nine times in ten, but another choice of orbitals often changes a share by 10 to 60% of itself, and typically moves a centre by 0.1 eV, or by 0.3 for an early metal's d and 0.7 for a metal's p."}, "notes": ["Our DFT code projects the states on free atoms' orbitals, made orthogonal by Löwdin's method, and our own script averages over energy, so counts and shares are approximate.", "A shell's centre is the mean energy of the middle 80% of its filled states, over all its element's atoms, and its marks are the means around their 10% and 90% points. Its count includes its share of the bonds, so a formally empty shell has one too.", "Energies are from the Fermi level, and states are counted down to −17 eV. A shell may have gaps between its marks, so its centre is a mean and needn't be a level. Weight in a distant band can pull a mark far out, and the centre too.", "Densities of states are of both spins, and are converged to about 5%, except beside narrow peaks and in dips. Those at the Fermi level are averaged over about 0.1 eV, so beside a steep edge they take in its tail.", "The rest of the states lies in shells that aren't named, such as most elements' outer s, or in no orbital, as between the atoms. Most metals' empty p shells aren't projected on, so their neighbours' counts and shares take in part of that weight.", "The empty d shells of Ba, Sr and Ca are projected on for the shares, and not for the counts.", "The d shells of Ba, Sr and Ca are wide enough to take in part of the neighbours' states, so their weight at the Fermi level can be too high.", "These states are calculated without spin–orbit coupling, which would split Ba 5p and In 5p."], "caution": "The crystal's structure or ground state is in some doubt; see the notes after the results.", "structure": {"cell": {"a": 5.684, "c": 7.98}, "sites": [["Ba", "1a", 0, 0, 0], ["Sr", "1b", 0, 0, 0.5], ["Ca", "2d", "1/3", "2/3", 0.2837], ["In", "2d", "1/3", "2/3", 0.7315]], "relaxed_in": "r²SCAN", "starting_structure": "a calculated one from the Alexandria database"}, "values": {"filled_shells": {"Ba 5p": {"electrons_per_atom": 6.0, "centre_eV": -14.1, "lower_mark_eV": -14.3, "upper_mark_eV": -14.0}, "In 5s": {"electrons_per_atom": 1.7, "centre_eV": -5.01, "lower_mark_eV": -5.5, "upper_mark_eV": -3.5}, "In 5p": {"electrons_per_atom": 3.5, "centre_eV": -0.85, "lower_mark_eV": -1.9, "upper_mark_eV": -0.2}}, "states_at_the_fermi_level_per_eV_per_atom": 0.77, "mean_states_per_eV_per_atom_in_ranges_from_the_fermi_level": {"−1.5 to 0 eV": 0.81, "−0.3 to 0 eV": 1.13, "0 to 0.3 eV": 0.92, "0 to 1.5 eV": 0.6}, "shares_at_the_fermi_level_percent": {"In 5p": 51, "Ca 3d": 19, "Ba 5d": 14, "Sr 4d": 10, "In 5s": 1, "the rest": 5}, "states_at_the_fermi_level_per_eV_per_atom_of_its_element": {"Ba 5d": 0.66, "Sr 4d": 0.47, "Ca 3d": 0.43, "In 5s": 0.012, "In 5p": 1.17}}, "ground_state": {"method": "r²SCAN", "program": "our DFT code", "energy_above_hull_meV_per_atom": 59, "magnetic_order": "ferromagnetic", "kind_of_order_is_decided_in_this_method": false}, "notes_on_the_results": {"notes": ["Within 1.5 eV of the Fermi level the density of states, per eV and atom and averaged over about 0.1 eV, is highest (1.40) at −0.25 eV. It stays above half of that from −0.88 to +0.33 eV. Within 1.5 eV of the Fermi level it is lowest (0.23) at +0.55 eV.", "The remaining notes are on the crystal's structure and ground state.", "The magnetic order is undecided, since a rougher run with opposed spins, which are slight within the atomic spheres, ended near or below parallel spins and wasn't followed up. DFT often gives a metal weak moments that the real one lacks, so this one's may not be real."]}, "run_times": {"this_property": ["Our DFT code, r²SCAN single point with density of states, 2 runs (6 atoms, 245 k-points, 1,764-point k-mesh for the density of states, spin-polarised): 27 to 45 s each on 16 vCPUs (AMD EPYC).", "Of these, the runs added for the analysis of the shells (methods run: r²SCAN) used 7.2 vCPU-minutes.", "Of these, the runs added for the analysis of the Fermi level (methods run: r²SCAN) used 12 vCPU-minutes.", "A calculation may also rest on runs that weren't added for it."]}}